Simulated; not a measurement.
{"formula": "Sr8CaCu4Re3O24", "space_group": "Pm-3m", "property": "effective masses", "method": {"name": "r²SCAN without spin–orbit coupling or phonons, as the bare bands' conductivity masses, averaged over each edge's carriers at 300 K", "program": "The DFT code and BoltzTraP2 26.3.1", "known_error": "Our tests don't cover masses that fail their checks, or that are from a gap under 0.1 eV."}, "notes": ["Carrier masses, by BoltzTraP2 on the DFT code's bands in r²SCAN without spin–orbit coupling, whose gap is 0.06 eV. They are averaged over the carriers in all of a band edge's valleys at 300 K, with one relaxation time. The figures in these notes are only a guide, and aren't given as values.", "The calculated cell is nearly 4 copies of a smaller one. That folds the bands, so the next band can be the same one, brought from another wavevector.", "The remaining notes are on the crystal's structure and ground state.", "r²SCAN can choose the wrong magnetic order, or give one to a crystal that really has none."], "caution": "Some of these results are doubtful; see the notes after them.", "values": {"electron_mass_mₑ": null, "hole_mass_mₑ": null}, "structure": {"cell": {"a": 7.982}, "sites": [["Sr", "8g", 0.2687, 0.2687, 0.2687], ["Ca", "1a", 0, 0, 0], ["Cu", "1b", 0.5, 0.5, 0.5], ["Cu", "3c", 0, 0.5, 0.5], ["Re", "3d", 0.5, 0, 0], ["O", "6e", 0.2704, 0, 0], ["O", "6f", 0.2455, 0.5, 0.5], ["O", "12h", 0.2355, 0.5, 0]], "relaxed_in": "r²SCAN", "starting_structure": "a measured one from the Crystallography Open Database"}, "ground_state": {"method": "r²SCAN", "program": "dft", "energy_above_hull_meV_per_atom": 63, "magnetic_order": "ferrimagnetic"}, "notes_on_the_results": {"notes": ["Electrons: 0.85 mₑ in all directions. Their density-of-states mass, that of one band with both spins which would hold as many carriers as all their valleys do, is 0.52 mₑ. At the edge's own wavevector, the next band of its spin lies 0.76 eV higher. Among the states within 0.1 eV of the edge, that vertical distance falls to about 0.64 eV. The other spin's edge lies about 0.27 eV higher.", "Holes: 0.91 mₑ in all directions. Their density-of-states mass, that of one band with both spins which would hold as many carriers as all their valleys do, is 2.75 mₑ. Three bands of one spin meet at the edge, to within 5 meV. The other spin's edge lies about 0.43 eV lower.", "With a gap under 0.1 eV the masses are unsure, since a slight error in the levels could close it, or change a light mass greatly.", "The remaining notes are on the crystal's structure and ground state.", "Without a U, the gap in r²SCAN of a compound with moments on an open d shell can be several times too narrow."]}, "run_times": {"this_property": ["r²SCAN single point with band energies, 9 runs (40 atoms, 256 k-points, spin-polarised): from 28 s (bands at 1 k-point) to 2.4 min (bands at 160 k-points) on 16 vCPUs (AMD EPYC), summing to 14 min.", "BoltzTraP2, band interpolation and Boltzmann transport (40 atoms, 12 bands, 254 irreducible k-points): 6 s on 4 vCPUs (AMD EPYC).", "Together these used 3.9 vCPU-hours."]}}